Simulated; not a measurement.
{"formula": "LaSc3(BO3)4", "space_group": "R32", "property": "band gap under pressure", "method": {"name": "r²SCAN, from cells of slightly less and more volume with the shape and atoms relaxed, at 0 K", "program": "dft", "known_error": "In our tests of r²SCAN on nine mostly stiff crystals without moments, the gap's dE/d ln V was on average 1.0 eV from the measured one and its dE/dP 7 meV per GPa, though a soft crystal's error per GPa can be many times that."}, "notes": ["The remaining notes are on the crystal's structure and ground state.", "The gap in r²SCAN is typically 20 to 30% too narrow, by our tests."], "caution": "Some of these results are doubtful; see the notes after them.", "structure": {"cell": {"a": 9.836, "c": 7.97}, "sites": [["La", "3a", 0, 0, 0], ["Sc", "9d", 0.4513, 0, 0], ["B", "3b", 0, 0, 0.5], ["B", "9e", 0.5508, 0, 0.5], ["O", "9e", 0.1403, 0, 0.5], ["O", "9e", 0.4106, 0, 0.5], ["O", "18f", 0.0207, 0.8075, 0.1824]], "relaxed_in": "r²SCAN", "starting_structure": "a calculated one from the Materials Project"}, "values": {"gap_slope_with_pressure_meV_per_GPa": null, "gap_slope_with_log_volume_eV": null, "least_direct_gap_slope_with_log_volume_eV": -5.88, "hydrostatic_bulk_modulus_GPa": 153}, "ground_state": {"method": "r²SCAN", "program": "dft", "energy_above_hull_meV_per_atom": 0, "band_gap_eV": 4.89, "magnetic_order": "none"}, "notes_on_the_results": {"notes": ["With 2% less and more volume (steps of 0.02 in ln V), and the shape and atoms relaxed, the pressure changes by +3.17 and −2.93 GPa, which is a bulk modulus of 153 GPa. Each 1% of volume changes a by 0.19% and c by 0.62%.", "The r²SCAN gap changes by +102 meV when squeezed and by −122 meV when stretched. Those make no single slope, as the bottom of the conduction bands moves to another k-point when squeezed. The squeezed side alone gives a dE/d ln V of −5.11 eV and the stretched side −6.09, and neither counts as a result.", "The least direct gap changes by +113 meV when squeezed and by −122 meV when stretched, so its dE/d ln V is −5.88 eV and its dE/dP is 38.5 meV per GPa."]}, "run_times": {"this_property": ["r²SCAN relaxation in a fixed cell, 5 runs (20 atoms, 176 k-points): from 21 s (3 steps) to 28 s (2 steps) on 16 vCPUs, summing to 2.1 min.", "r²SCAN single point with band energies, 3 runs (20 atoms, 54 k-points): from 25 s (bands at 31 k-points) to 35 s (bands at 32 k-points) on 4 vCPUs (Intel Xeon), summing to 93 s.", "Together these used 39 vCPU-minutes."]}}